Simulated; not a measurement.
{"formula": "Ba5SrPd", "space_group": "Immm", "property": "electric field gradients and quadrupole couplings", "method": {"name": "r²SCAN", "program": "our DFT code", "known_error": "These runs use our DFT code's usual PAW data, as the ground state did."}, "notes": ["The gradients are for atoms at rest. Vzz is the tensor's principal value of largest size. A coupling is the size of eQVzz/h, for the isotope's tabulated quadrupole moment Q (Stone, IAEA, INDC(NDS)-0833, 2021). A site's number counts its element's sites in the structure's order.", "The gradients are those of the magnetic state, whose order, uneven filling of the orbitals or slight distortion can give a site a gradient or an asymmetry that the structure's symmetry forbids. Where it makes a site's atoms differ, the largest is given. An NQR line leaves out the hyperfine field of that order, which would split it.", "The remaining notes are on the crystal's structure and ground state.", "r²SCAN can give a metal moments that are too large, or that the real one lacks, and can choose the wrong order."], "caution": "Some of these results are doubtful; see the notes after them.", "values": {"sites": {"Ba1": {"Vzz_1e21_V_per_m2": -6.96, "asymmetry": 0.27, "Vzz_axis": "along a (towards a neighbouring Pd)", "isotope": "137Ba", "quadrupole_coupling_size_MHz": 39.7, "highest_NQR_line_MHz": 20.1}, "Ba2": {"Vzz_1e21_V_per_m2": 4.6, "asymmetry": 0.71, "Vzz_axis": "along a", "isotope": "137Ba", "quadrupole_coupling_size_MHz": 26.3, "highest_NQR_line_MHz": 14.2}, "Sr": {"Vzz_1e21_V_per_m2": -2.15, "asymmetry": 0.67, "isotope": "87Sr", "quadrupole_coupling_size_MHz": 15.9, "highest_NQR_line_MHz": 2.55}, "Pd": {"Vzz_1e21_V_per_m2": -5.6, "asymmetry": 0.03, "isotope": "105Pd", "quadrupole_coupling_size_MHz": 89.3, "highest_NQR_line_MHz": 26.8}}}, "structure": {"cell": {"a": 6.773, "b": 8.814, "c": 13.403}, "sites": [["Ba", "2a", 0, 0, 0], ["Ba", "8l", 0, 0.2514, 0.3396], ["Sr", "2d", 0.5, 0, 0.5], ["Pd", "2b", 0, 0.5, 0.5]], "relaxed_in": "r²SCAN", "starting_structure": "a calculated one from the Alexandria database"}, "ground_state": {"method": "r²SCAN", "program": "our DFT code", "energy_above_hull_meV_per_atom": null, "magnetic_order": "ferrimagnetic"}, "notes_on_the_results": {"notes": ["The gradient at Pd is what is left of large parts that cancel. In our repeats of gradients over 0.3 × 10²¹ V/m² that passed our other checks, our DFT code's and VASP's sizes differed by over a quarter at 3 of 36 sites of Pd.", "At Sr and Pd, a coarser mesh of k-points may change the gradient by up to a quarter, or by 0.04 × 10²¹ V/m² where it is small.", "The remaining notes are on the crystal's structure and ground state.", "The crystal's relaxation began in space group C2/c with 14 atoms in the primitive cell, and ended within 0.03 Å of the higher symmetry of space group Immm.", "We don't give the energy above the hull, which is in doubt."]}, "run_times": {"this_property": ["Our DFT code, r²SCAN single point with electric field gradients (14 atoms, 240 k-points, spin-polarised): 6.9 min on 16 vCPUs (Intel Xeon).", "Our DFT code, r²SCAN single point with electric field gradients on a coarser k-mesh as a check (14 atoms, 120 k-points, spin-polarised): 3.9 min on 16 vCPUs (Intel Xeon).", "Together these used 2.9 vCPU-hours."]}}